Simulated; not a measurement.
{"formula": "Ag3OsCl2F6", "space_group": "C2/m", "property": "Mössbauer parameters", "of": {"nucleus": "189Os"}, "method": {"name": "r²SCAN", "program": "dft", "known_error": "These runs use the DFT code's usual PAW data, as the ground state did."}, "notes": ["The parameters are for atoms at rest. Velocities are for the γ ray of 36.2 keV. The coupling is eQVzz, for the ground level's tabulated quadrupole moment Q of +860 mb (Stone, IAEA, INDC(NDS)-0833, 2021).", "The hyperfine field rests on the calculated magnetic order, leaves out its orbital and dipolar parts, which can be as large, and isn't given as a value. It has hardly been tested at this nucleus, and may be several times off.", "The isomer shift is against a source of ¹⁸⁹Ir, from the density at the nucleus by a straight line that is fitted to the measured shifts of 5 sites. So few sites, none of them in an alloy, make the known error itself unsure, and three of them are complex ions, which we calculated in salts of our own choice. We haven't compared this nucleus's calculated couplings with measured ones.", "Spin–orbit coupling is left out, which can move the gradients at and beside Os. In our tests it moved some heavy elements' by next to nothing, and Bi's in Bi₂Se₃ by over half.", "The gradients are those of the magnetic state, whose order, uneven filling of the orbitals or slight distortion can give a site a gradient or an asymmetry that the structure's symmetry forbids.", "The gradient at Os depends on how its open d shell is filled, which spin–orbit coupling, left out here, can change. In our tests on four salts of Fe with nearly degenerate d orbitals, the splittings were mostly 1.6 to 3 times too large.", "Where the asymmetry is near 1, the signs and Vzz's axis say little.", "The remaining notes are on the crystal's structure and ground state.", "With spin–orbit coupling a gap in r²SCAN is usually too narrow, so it needn't be nearer the real one than the gap without.", "The magnetic orders were compared without spin–orbit coupling, which is strong on Os, and can change which is lowest.", "r²SCAN can choose the wrong magnetic order, or give one to a crystal that really has none."], "caution": "The crystal's structure or ground state is in some doubt; see the notes after the results.", "structure": {"cell": {"a": 13.401, "b": 6.974, "c": 4.568, "beta": 92.09}, "sites": [["Ag", "2a", 0, 0, 0], ["Ag", "4f", 0.25, 0.25, 0.5], ["Os", "2d", 0, 0.5, 0.5], ["Cl", "4i", 0.1817, 0, 0.1661], ["F", "4i", 0.3865, 0, 0.7342], ["F", "8j", 0.063, 0.3045, 0.7277]], "relaxed_in": "r²SCAN", "starting_structure": "a calculated one from the Alexandria database"}, "values": {"sites": {"Os": {"isomer_shift_mm_per_s": 0.33, "quadrupole_coupling_mm_per_s": 3.6, "Vzz_1e21_V_per_m2": 5.05, "asymmetry": 0.89, "Vzz_axis": "at 52° to its shortest bond (to F)", "contact_hyperfine_field_T": null}}}, "ground_state": {"method": "r²SCAN", "program": "dft", "energy_above_hull_meV_per_atom": 4, "magnetic_order": "antiferromagnetic"}, "notes_on_the_results": {"notes": ["At Os the calculation gives a contact hyperfine field of size 125.2 T.", "By Löwdin's projections in the DFT code, Os's d orbitals hold 5.39 electrons, and dxy + dx²−y² − (dxz + dyz)/2 − dz² is −0.03, with z along the axis of Vzz. These counts move charge from anions to cations, so they compare only between sites with like neighbours, and to about 0.03 electron. A positive imbalance makes Vzz more positive, but uneven p orbitals, which aren't counted, often outweigh it.", "The remaining notes are on the crystal's structure and ground state.", "Without a U, the gap in r²SCAN of a compound with moments on an open d shell can be several times too narrow."]}, "run_times": {"this_property": ["r²SCAN single point with electric field gradients (24 atoms, 96 k-points, spin-polarised): 80 s on 16 vCPUs (Intel Xeon).", "r²SCAN single point (24 atoms, 96 k-points, spin-polarised): 44 s on 16 vCPUs (Intel Xeon).", "Together these used 33 vCPU-minutes."]}}